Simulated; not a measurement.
{"formula": "Ta5MnRu6", "space_group": "Immm", "property": "magnetic ground state among collinear orders", "method": {"name": "r²SCAN", "program": "dft", "known_error": "On metals of V to Ni other than oxides and halides in our tests, it told rightly whether a magnet has a net moment or is an antiferromagnet in 82 of 96, made strong magnets' net moments 14% too large on average, and gave moments to 13 of 22 that have no magnetic order. Its competing phases and elements may have used any of our builds. Put on one zero, their energies agreed within 0.13 meV per atom in nine of ten, but about one magnetic run in fifty ended in another state."}, "notes": ["The moments are spins alone, and a site's is that within a sphere whose radius is about 0.4 of its atom's shortest bond.", "A label such as Ru1 counts that element's sites, in the structure's order.", "The values with spin–orbit coupling rest on a further run, with no atom moved and the spins started along c. All the others leave it out.", "The polarisation is averaged over about 0.1 eV.", "Moments that are too large can reverse the polarisation's sign, as they do in iron.", "In our tests r²SCAN made most magnetic metals' net moments too large, a few by over half. A weak moment can be several times too large, and even a large one may not be real."], "caution": "Some of these results are doubtful; see the notes after them.", "structure": {"cell": {"a": 4.448, "b": 6.255, "c": 13.325}, "sites": [["Ta", "2a", 0, 0, 0], ["Ta", "4i", 0, 0, 0.337], ["Ta", "4j", 0.5, 0, 0.1652], ["Mn", "2d", 0.5, 0, 0.5], ["Ru", "4h", 0, 0.2514, 0.5], ["Ru", "8l", 0, 0.2492, 0.1686]], "relaxed_in": "r²SCAN", "starting_structure": "a calculated one from the Alexandria database"}, "values": {"magnetic_order": "ferromagnetic", "kind_of_order_is_decided_in_this_method": true, "net_moment_μB_per_formula_unit": 5.9, "magnetisation_T": 0.37, "site_moments_μB": {"Mn": 3.99, "Ru1": 0.39, "Ru2": 0.34}, "spin_polarisation_at_fermi_level_percent": 59, "with_spin_orbit": {"sizes_of_spin_moments_μB": {"Mn": 3.99, "Ru": 0.36}, "net_spin_moment_μB_per_formula_unit": 5.89}, "without_it_on_the_same_k_points": {"sizes_of_spin_moments_μB": {"Mn": 3.99, "Ru": 0.37}, "net_spin_moment_μB_per_formula_unit": 5.93}, "list_of_orders": [{"order": "parallel spins", "energy_meV_per_magnetic_atom": 0}, {"order": "spins opposed in none of the Mn–Mn pairs at 4.45 Å, none at 6.26 Å and half at 7.69 Å", "energy_meV_per_magnetic_atom": 19.7}, {"order": "spins opposed in none of the Mn–Mn pairs at 4.45 Å, none at 6.26 Å and all at 7.69 Å", "energy_meV_per_magnetic_atom": 31}, {"order": "spins opposed in none of the Mn–Mn pairs at 4.45 Å, all at 6.26 Å and half at 7.69 Å", "energy_meV_per_magnetic_atom": 43}, {"order": "spins opposed in all of the Mn–Mn pairs at 4.45 Å, none at 6.26 Å and half at 7.69 Å", "energy_meV_per_magnetic_atom": 91}]}, "ground_state": {"method": "r²SCAN", "program": "dft", "energy_above_hull_meV_per_atom": 20}, "notes_on_the_results": {"notes": ["By their coarse meshes of k-points, the list's energies can be several meV off.", "This is the lowest state found from seven collinear starts. The list's distances and energies, per Mn, are from rougher runs with fewer k-points, on the structure relaxed from parallel spins. With the two compared states relaxed and with the full k-points, the best other state of short period (spins opposed in none of the pairs at 4.45 Å, none at 6.26 Å and all at 7.69 Å) lies 25 meV per Mn higher. An order that turns over less often, as with two layers up and two down, or unevenly, as with one spin in four, lies closer to parallel spins, at +15.8 meV per Mn with the full k-points, but isn't counted as the best other state. The list leaves out further states, from +109 up."]}}